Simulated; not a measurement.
{"formula": "HfTiN2", "space_group": "P4/mmm", "property": "Raman spectrum", "method": {"name": "harmonic modes at Γ, from force constants by perturbation theory in r²SCAN", "program": "The DFT code, with our own scripts for the modes and their symmetries", "known_error": "In our tests on 8 metals, half of 23 measured Raman lines were met within 2.1%, but three were 13 to 15% off."}, "notes": ["The k-points can move a metal's low modes far: in our tests a denser mesh raised one by half in one metal, and made a large imaginary one real in another.", "The values leave out spin–orbit coupling."], "structure": {"cell": {"a": 3.116, "c": 4.395}, "sites": [["Hf", "1a", 0, 0, 0], ["Ti", "1d", 0.5, 0.5, 0.5], ["N", "1b", 0, 0, 0.5], ["N", "1c", 0.5, 0.5, 0]], "relaxed_in": "r²SCAN", "starting_structure": "an ordered model of a disordered alloy, made by putting other elements into a structure from the Materials Project or the Crystallography Open Database and relaxing it with the learned potential PET-OMat"}, "values": {"lines_allowed_by_symmetry": 0, "strongest_line_cm-1": null, "strongest_line_percent_of_area": null, "strongest_line_efficiency_1e-9_per_cm_per_sr": 0, "total_efficiency_1e-9_per_cm_per_sr": 0, "lines": [], "optical_modes_by_where_symmetry_allows_them": {"infrared": "3A2u + 3Eu"}}, "ground_state": {"method": "r²SCAN", "program": "dft", "energy_above_hull_meV_per_atom": 46, "magnetic_order": "none"}, "notes_on_the_results": {"notes": ["There is no first-order Raman line. Weaker scattering by pairs of phonons isn't calculated.", "A separate calculation of its harmonic spectrum, by frozen waves, found no imaginary mode at its own wavevectors.", "The remaining notes are on the crystal's structure and ground state.", "Another structure of this formula, one from Alexandria in space group I4_1/amd, lies 6 meV per atom below the crystal."]}, "run_times": {"this_property": ["r²SCAN DFPT Γ-point phonons with their ground state (4 atoms, 4,500 k-points): 4.2 min on 16 vCPUs (AMD EPYC)."]}}